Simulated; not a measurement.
{"formula": "BiSn4S7", "space_group": "Cm", "property": "relaxed structure and formation energy", "method": {"name": "r²SCAN+rVV10", "program": "dft"}, "notes": ["A learned potential took the relaxation's first steps, and DFT finished it. No distortion of lower symmetry was looked for, except any that an order of spins or orbitals brings, so the crystal may be unstable against one.", "The values with spin–orbit coupling rest on a further run, with no atom moved. All the others leave it out. In our tests on four compounds of Pb, formation energies lay 0.12 eV per atom below measured enthalpies on average without the coupling, and 0.03 below with it.", "The hull is built from a list of measured and predicted phases of these elements, in the same method. Most of those were relaxed by a learned potential and then loosely by DFT, which in a few left the potential's cell as it was.", "Without spin–orbit coupling, which lowers free atoms of Tl, Pb, Bi and Po, the cohesive energy is too high.", "The states at the Fermi level are averaged over about 0.1 eV.", "A label such as Sn1 counts that element's sites, in the structure's order.", "The formation energy is relative to rhombohedral Bi, grey Sn and orthorhombic S₈.", "Our list of phases has no other structure of this formula, so none was compared."], "values": {"formation_energy_eV_per_atom": -0.454, "energy_above_hull_meV_per_atom": 54, "cohesive_energy_eV_per_atom": 3.62, "band_gap_eV": 0.0, "states_at_fermi_level_per_eV_per_atom": 0.33, "unenhanced_sommerfeld_coefficient_mJ_per_K2_per_mol_of_atoms": 0.77, "density_g_per_cm3": 5.18, "volume_Å3_per_atom": 24.27, "magnetic_order": "none", "formation_energy_with_spin_orbit_eV_per_atom": -0.424, "band_gap_with_spin_orbit_eV": 0.0, "states_at_fermi_level_with_spin_orbit_per_eV_per_atom": 0.32, "dimensions_of_bonding": 3, "is_polar": true, "nearest_neighbours_Å": {"Sn–S": 2.53, "Bi–S": 2.65}, "neighbours": {"Bi": "6 S at 2.65 to 3.04 Å [BiS₆ octahedron, uneven bonds, angles 83 to 97°]", "Sn1": "6 S (1 at 2.53, 1 at 2.58 and 4 at 2.64 Å) [SnS₆ octahedron, angles 83 to 97°]", "Sn2": "6 S (1 at 2.62, 2 at 2.64 and 3 at 2.66 Å) [SnS₆ octahedron, angles 84 to 97°]", "Sn3": "8 S (3 at 2.70 to 2.75 and 5 at 3.29 to 3.45 Å)", "Sn4": "5 S (1 at 2.65, 2 at 2.71 and 2 at 3.14 Å) [2 more S at 3.47 Å]", "S1": "4 Sn (1 at 2.58, 1 at 2.66 and 2 at 2.70 Å)", "S2": "3 Sn (1 at 2.53 and 2 at 2.71 Å) and 1 Bi at 3.04 Å", "S3": "1 Sn at 2.62 Å and 2 Bi at 2.72 Å", "S4": "5 Sn (2 at 2.64, 1 at 2.75 and 2 at 3.14 Å)", "S5": "2 Sn at 2.66 Å and 2 Bi at 2.92 Å", "S6": "5 Sn (2 at 2.64, 1 at 2.65 and 2 at 3.29 Å)", "S7": "2 Sn at 2.64 Å and 1 Bi at 2.65 Å"}, "shortest_distances_of_other_pairs_Å": {"Bi–Sn": 3.78, "Sn–Sn": 3.86, "Bi–Bi": 3.95}, "lowest_mixture_of_other_formulas": [{"formula": "Sn2S3", "space_group": "Pnma", "share_of_atoms": 0.625, "formation_energy_eV_per_atom": -0.523, "structure_is_from": "the Materials Project"}, {"formula": "Bi2S3", "space_group": "Pnma", "share_of_atoms": 0.208, "formation_energy_eV_per_atom": -0.454, "structure_is_from": "the Materials Project"}, {"formula": "SnS", "space_group": "Pnma", "share_of_atoms": 0.167, "formation_energy_eV_per_atom": -0.522, "structure_is_from": "the Materials Project"}], "energy_above_that_mixture_meV_per_atom": 54}, "structure": {"cell": {"a": 12.452, "b": 3.951, "c": 12.224, "beta": 104.41}, "sites": [["Bi", "2a", 0, 0, 0], ["Sn", "2a", 0.138, 0, 0.4342], ["Sn", "2a", 0.2448, 0, 0.8559], ["Sn", "2a", 0.4763, 0, 0.6258], ["Sn", "2a", 0.8125, 0, 0.2689], ["S", "2a", 0.1273, 0, 0.6422], ["S", "2a", 0.1587, 0, 0.2338], ["S", "2a", 0.3759, 0, 0.0598], ["S", "2a", 0.4925, 0, 0.4059], ["S", "2a", 0.6179, 0, 0.8986], ["S", "2a", 0.7837, 0, 0.4767], ["S", "2a", 0.8601, 0, 0.7974]], "relaxed_in": "r²SCAN+rVV10", "before_relaxation": {"source": "a calculated one from the Alexandria database", "space_group": "Cm", "cell": {"a": 12.929, "b": 3.913, "c": 12.416, "beta": 104.2}, "sites": [["Bi", "2a", 0, 0, 0], ["Sn", "2a", 0.1425, 0, 0.4331], ["Sn", "2a", 0.2475, 0, 0.8589], ["Sn", "2a", 0.487, 0, 0.6288], ["Sn", "2a", 0.8152, 0, 0.2704], ["S", "2a", 0.1341, 0, 0.6417], ["S", "2a", 0.1638, 0, 0.2337], ["S", "2a", 0.3752, 0, 0.0612], ["S", "2a", 0.4994, 0, 0.4056], ["S", "2a", 0.6125, 0, 0.8942], ["S", "2a", 0.7854, 0, 0.4763], ["S", "2a", 0.864, 0, 0.8011]]}}, "notes_on_the_results": {"notes": ["Through its 6 S, Bi shares edges with 2 Bi and 5 Sn, and corners with 5 Sn. Through its 5 to 8 S, each Sn shares faces with 0 to 2 Sn, edges with 0 to 3 Bi and 5 to 8 Sn, and corners with 0 to 2 Bi and 2 to 5 Sn.", "No moments survive from a start with parallel spins."], "on_the_method": {"known_error": "On compounds with a large volume per atom in our tests, it missed measured formation enthalpies by 0.06 eV per atom and volumes by 1.7% on average. Its competing phases and elements may have used any of our builds. Put on one zero, their energies agreed within 0.13 meV per atom in nine of ten, but about one magnetic run in fifty ended in another state."}}, "run_times": {"relaxation_and_ground_state": ["The learned potential PET-MAD, first guess at the structure, which DFT may not use (12 atoms): 15 s on 4 vCPUs (AMD EPYC).", "r²SCAN+rVV10 single point (12 atoms, 36 k-points, spin-polarised): 22 s on 4 vCPUs (AMD EPYC).", "r²SCAN+rVV10 single point, 2 runs (12 atoms, 120 k-points, light settings): 7 s (spin-polarised) and 9 s on 16 vCPUs (AMD EPYC).", "r²SCAN+rVV10 relaxation, 2 runs (12 atoms): 34 s (120 k-points, 10 steps) and 38 s (320 k-points, 6 steps) on 16 vCPUs (AMD EPYC).", "r²SCAN+rVV10 single point with band energies (12 atoms, 160 k-points, bands at 239 k-points): 25 s on 16 vCPUs (AMD EPYC).", "r²SCAN+rVV10 single point with density of states (12 atoms, 96 k-points, 768-point k-mesh for the density of states): 22 s on 16 vCPUs (AMD EPYC).", "r²SCAN+rVV10+SOC single point with density of states (12 atoms, 96 k-points, 768-point k-mesh for the density of states): 78 s on 16 vCPUs (AMD EPYC).", "Together these used 59 vCPU-minutes."]}}